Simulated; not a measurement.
{"formula": "C22H24N2NiO8", "space_group": "P-1", "property": "magnetic ground state among collinear orders", "method": {"name": "r²SCAN+rVV10", "program": "dft", "known_error": "On insulators without a U in our tests, it told rightly whether a magnet has a net moment or is an antiferromagnet in 124 of 135, missed measured ordered moments by 0.4 μB on average, and gave an order to 9 of 22 that really have none. Its competing phases and elements may have used any of our builds. Put on one zero, their energies agreed within 0.13 meV per atom in nine of ten, but about one magnetic run in fifty ended in another state."}, "notes": ["The moments are spins alone, and a site's is that within a sphere whose radius is about 0.4 of its atom's shortest bond.", "Without a U, the gap in r²SCAN+rVV10 of a compound with moments on an open d shell can be several times too narrow."], "caution": "Some of these results are doubtful; see the notes after them.", "values": {"magnetic_order": "ferromagnetic", "kind_of_order_is_decided_in_this_method": false, "net_moment_μB_per_formula_unit": 2.0, "magnetisation_T": 0.048, "site_moments_μB": {"N": 0.04, "Ni": 1.67}, "list_of_orders": [{"order": "spins opposed in none of the Ni–Ni pairs at 7.01 Å, all at 7.12 Å and all at 10.23 Å", "energy_meV_per_magnetic_atom": -0.3}, {"order": "spins opposed in all of the Ni–Ni pairs at 7.01 Å, all at 7.12 Å and none at 10.23 Å", "energy_meV_per_magnetic_atom": -0.3}, {"order": "spins opposed in none of the Ni–Ni pairs at 7.01 Å, none at 7.12 Å and all at 10.23 Å", "energy_meV_per_magnetic_atom": -0.2}, {"order": "spins opposed in none of the Ni–Ni pairs at 7.01 Å, all at 7.12 Å and none at 10.23 Å", "energy_meV_per_magnetic_atom": -0.2}, {"order": "parallel spins", "energy_meV_per_magnetic_atom": 0}]}, "structure": {"cell": {"a": 7.01, "b": 7.121, "c": 10.235, "alpha": 97.37, "beta": 101.53, "gamma": 97.97}, "sites": [["N", "2i", 0.1769, 0.0419, 0.1943], ["H", "2i", 0.0486, 0.092, 0.731], ["H", "2i", 0.0477, 0.5585, 0.749], ["H", "2i", 0.077, 0.6694, 0.0644], ["H", "2i", 0.1234, 0.384, 0.0519], ["H", "2i", 0.1612, 0.8768, 0.4845], ["H", "2i", 0.2545, 0.381, 0.3919], ["H", "2i", 0.2591, 0.3954, 0.8431], ["H", "2i", 0.3053, 0.8666, 0.9546], ["H", "2i", 0.3358, 0.0803, 0.9285], ["H", "2i", 0.3448, 0.8447, 0.6531], ["H", "2i", 0.4221, 0.1829, 0.1424], ["H", "2i", 0.4777, 0.4104, 0.6123], ["Ni", "1a", 0, 0, 0], ["C", "2i", 0.0275, 0.5309, 0.6401], ["C", "2i", 0.1085, 0.9619, 0.2913], ["C", "2i", 0.1433, 0.4337, 0.4398], ["C", "2i", 0.1743, 0.4623, 0.5813], ["C", "2i", 0.2287, 0.9452, 0.4125], ["C", "2i", 0.3557, 0.4228, 0.6622], ["C", "2i", 0.3701, 0.1128, 0.2196], ["C", "2i", 0.3803, 0.3971, 0.7916], ["C", "2i", 0.4322, 0.0108, 0.4373], ["C", "2i", 0.4356, 0.6449, 0.1274], ["C", "2i", 0.5009, 0.0986, 0.3371], ["O", "2i", 0.0434, 0.2837, 0.9794], ["O", "2i", 0.2352, 0.9634, 0.9126], ["O", "2i", 0.2705, 0.5884, 0.1539], ["O", "2i", 0.4577, 0.7387, 0.0324]], "relaxed_in": "r²SCAN+rVV10", "starting_structure": "a measured one from the Crystallography Open Database"}, "ground_state": {"method": "r²SCAN+rVV10", "program": "dft", "energy_above_hull_meV_per_atom": 151}, "notes_on_the_results": {"notes": ["By their coarse meshes of k-points, the list's energies can be several meV off.", "Its volume ends 6% smaller than in the measured structure from which it began. The calculation leaves out thermal and zero-point expansion.", "The magnetic order is undecided, since the lowest states are too close to rank with confidence. One of them has opposed spins and no net moment, and the values are for another. The spins lie 7.0 Å or more apart and hardly couple, so they would be paramagnetic at all but the lowest temperatures.", "No state is clearly lower than this one, of those found from nine collinear starts. The list's distances and energies, per Ni, are from rougher runs with fewer k-points, on the structure relaxed from parallel spins. With the full k-points, and relaxed only where that promised a gain, the best other state lies 0.3 meV per Ni lower. That is so slight that parallel spins are shown by convention. The list leaves out further states, from −0.1 up.", "Removing the spin costs 1.9 eV with no atom moved, so that wasn't relaxed."]}}